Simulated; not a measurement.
{"formula": "AlH3", "space_group": "R-3c", "property": "relaxed structure and ground state", "method": {"name": "optB86b-vdW", "program": "VASP 6.6.1", "in_general": "The crystal is relaxed with density functional theory in VASP, a plane-wave PAW code, using optB86b-vdW, a nonlocal van der Waals functional, with spin. DFT starts from a learned potential's guess (PET-MAD or PET-OMat) where that lies near the starting structure, and from the starting structure too where the guess goes far. A few collinear magnetic orders are tried wherever a moment survives, and the relaxation keeps the starting symmetry unless such an order lowers it. All this is at 0 K, for perfectly ordered crystals, without zero-point energy, spin–orbit coupling or a Hubbard U. VASP gives the energies, forces and stresses, and our own optimiser moves the atoms and the cell, with the stress corrected for the finite cutoff."}, "structure": {"cell": {"a": 4.416, "c": 11.836}, "sites": [["Al", "6b", 0, 0, 0], ["H", "18e", 0.3628, 0, 0.25]], "relaxed_in": "optB86b-vdW", "starting_structure": "a calculated one from the Materials Project", "before_relaxation": {"space_group": "R-3c", "cell": {"a": 4.407, "c": 11.711}, "sites": [["Al", "6b", 0, 0, 0], ["H", "18e", 0.3674, 0, 0.25]]}}, "values": {"volume_Å3_per_atom": 8.33, "density_g_per_cm3": 1.5, "formation_energy_eV_per_atom": -0.063, "band_gap_eV": 2.47, "least_direct_gap_eV": 2.56, "magnetic_order": "none"}, "notes_on_the_results": {"notes": ["Relaxed AlH₃: space group R-3c, 8 atoms in the primitive cell, 8.33 Å³ per atom, 1.50 g/cm³", "Neighbours: Al has 6 H at 1.72 Å [AlH₆ octahedron]. H has 2 Al at 1.72 Å (139° apart). The shortest Al–Al distance is 3.22 Å.", "Formation energy: −0.063 eV per atom, from fcc Al (space group Fm-3m) and H₂ molecules.", "Magnetism: no moments survive from a start with parallel spins.", "Band gap (optB86b-vdW): 2.47 eV, indirect, from a point near k = (0.13, 0.24, 0.85) to Γ. The least direct gap is 2.56 eV, at Γ. Here k is in the reciprocal axes of the conventional cell."]}, "run_times": {"this_calculation": ["VASP, optB86b-vdW single point, 2 runs (8 atoms): 16 s (7×7×7 k-mesh) and 19 s (4×4×4 k-mesh, spin-polarised, light settings) on 16 vCPUs.", "The learned potential PET-OMat, finite-difference Hessian to precondition DFT's relaxation (8 atoms): 10 s on 4 vCPUs (AMD EPYC).", "VASP, optB86b-vdW relaxation (8 atoms, 4×4×4 k-mesh, 4 steps): 37 s on 16 vCPUs (AMD EPYC).", "VASP, optB86b-vdW single point with band energies, 2 runs (8 atoms, 5×5×5 k-mesh): 11 s (bands at 27 k-points) and 17 s (bands at 137 k-points) on 16 vCPUs (AMD EPYC).", "Together these used 27 vCPU-minutes."]}}